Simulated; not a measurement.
{"material": "amorphous ZrO₂", "defect": "La in place of Zr", "method": "These results are calculated by density functional theory, in the hybrid HSE06 unless a key names another functional. The film is modelled by 6 periodic cells, with no surface, which were chosen from 12 for a low energy and a wide gap. First the learned potential PET-MAD-S 1.6 quenched them from the melt at about 70 K/ps, with springs to keep hot anions from pairing. r²SCAN then aged each by keeping whichever of over 100 local disturbances lowered it, and r²SCAN+rVV10 relaxed it to zero stress. Plain r²SCAN then relaxed its atoms once more. Each site is a random Zr atom of a cell. The film only relaxes about the defect, and isn't melted or annealed with it, so an impurity that was there during growth may be bonded otherwise. Our plane-wave PAW DFT code relaxed each charge at fixed volume and spin, first in r²SCAN (500 eV) from distorted starts and from the neighbouring charges' structures, and then in HSE06 (450 eV) from the best of those, at Γ. Spin–orbit coupling and zero-point motion are left out. Charged cells have Kumagai and Oba's correction, and vertical levels that of Gake et al., both in our own code, with the film's dielectric constants from perturbation theory in r²SCAN, at Γ in one to three of its cells.", "known_error": "In our tests, mostly on vacancies, H and main-group guests in oxides and nitrides, a site's thermodynamic level in HSE06 moved by 0.05 eV in VASP at the same structures (root mean square), by 0.2 in a cell four times as large, and by 0.2 with 60% more starts, which moved a mean of six sites by 0.1. Most hardly moved, and a few by 1 eV or more. Those starts moved HSE06's vertical levels by 0.4 eV, and formation energies in both HSE06 and r²SCAN by 0.2, apart from two sites in Si₃N₄. Where we compared them, HSE06's gaps of such cells lay from about 1.5 eV under measured ones (SiO₂ and AlN) to about 1 over (Nb₂O₅), so whether a level near an edge is in a real film's gap isn't settled.", "check_against_measurements": "In HSE06, eleven vertical levels in amorphous oxides were 0.9 eV from measured absorption, photoemission and detrapping energies (root mean square), which misses our bar of 0.6, though an absorption also has the attraction that these leave out. The error in a change was 1.2 eV, against 2.1 for predicting none. HSE06's thermodynamic levels in two silicate glasses failed against redox potentials in melts: under 80% of pairs were in order, and changes were worse than predicting none. A melt compensates each charge and these cells don't, and the errors follow the defect's charge, by about 1 eV for each unit.", "definitions": "A level is the Fermi level at which two relaxed charges are equal in energy, whatever barrier lies between them. A vertical level keeps the atoms of its first charge, and has no attraction between electron and hole. Each method's edges are its own highest filled and lowest empty levels of the same cell with nothing added. They can be tail states, and they and the film's own traps can lie on the miscoordinated atoms that a fast quench leaves. U is the level at which a charge gains an electron less that at which it loses one. It is given only at sites where every carrier is on or beside the defect, and the spin on the La changes in both steps with no bond between anions made or broken, so its mean needn't be the difference of the mean levels. A carrier counts as spread if under about half of it lies in a sphere of 15 atoms' volume. So small a cell can't hold a shallow, hydrogen-like state. A state with no unpaired electron is spin-restricted. Each method has its own state of each charge, which is the lowest that it found, except that one with a spread carrier has to be 0.7 eV lower to count, and one with a carrier trapped elsewhere 0.5 eV. Charges that weren't tried can be lower, as the film itself can trap further carriers. A bond is any contact within 0.45 Å of the covalent radii's sum that no third atom bridges at over 80°. Formation energies have the Fermi level at the method's own valence edge, and exchange atoms with double hcp La and ω-Zr. They leave out what the glass itself gained, where undoing the defect shows a gain. If the La held all the change, its formal valence would be the charge plus 4. An atom's spin or share is that in its Voronoi cell.", "charges_tried": ["0", "−1"], "site": "5 of 6", "place_angstrom": [9.01, 5.92, 2.86], "bonds_of_the_Zr_that_was_there_in_r2scan": "O at 2.05, O at 2.09, O at 2.14, O at 2.14, O at 2.17, O at 2.19, O at 2.50 Å", "the_host_cells_atoms_by_number_of_bonds_in_r2scan": {"O": {"2": 2, "3": 42, "4": 27, "5": 1}, "Zr": {"5": 1, "6": 13, "7": 16, "8": 6}}, "structure_before_relaxing_made_from_the_r2scan_host": {"lattice_angstrom": [[11.204, 0.225, 0.148], [0.222, 10.818, -0.21], [0.147, -0.21, 11.094]], "positions_angstrom": {"O1": [10.89, 10.2, 6.5], "O2": [0.36, 4.47, 8.98], "O3": [2.7, 1.7, 4.26], "O4": [1.97, 10.28, 7.81], "O5": [10.08, 2.82, 10.54], "O6": [5.48, 2.83, 4.78], "O7": [5.04, 0.45, 3.21], "O8": [6.17, 8.89, 4.09], "O9": [1.92, 9.09, 10.5], "O10": [4.14, 3.15, 9.76], "O11": [0.84, 1.11, 2.37], "O12": [7.77, 1.85, 2.73], "O13": [2.63, 1.55, 0.39], "O14": [1.19, 3.8, 0.32], "O15": [4.67, 7.08, 9.78], "O16": [3.24, 2.9, 6.46], "O17": [1.28, 7.68, 4.29], "O18": [2.52, 5.21, 7.84], "O19": [7.47, 0.06, 6.06], "O20": [2.7, 5.44, 1.47], "O21": [10.28, 1.81, 4.56], "O22": [6.87, 7.38, 0.7], "O23": [0.3, 4.13, 6.04], "O24": [10.19, 2.56, 7.76], "O25": [10.8, 9.93, 1.43], "O26": [4.38, 7.54, 1.71], "O27": [7.12, 6.85, 3.22], "O28": [11.03, 7.25, 10.78], "O29": [4.79, 0.23, 5.97], "O30": [9.69, 4.94, 4.52], "O31": [9.7, 10.87, 9.05], "O32": [9.7, 5.46, 0.85], "O33": [10.07, 2.91, 2.05], "O34": [9.14, 7.84, 1.9], "O35": [2.51, 10.11, 5.38], "O36": [2.15, 5.13, 4.26], "O37": [9.0, 8.88, 10.55], "O38": [9.23, 0.97, 0.76], "O39": [6.36, 2.26, 7.9], "O40": [8.51, 8.19, 6.68], "O41": [6.8, 10.05, 9.03], "O42": [8.43, 10.26, 3.4], "O43": [9.81, 7.74, 4.38], "O44": [4.18, 0.34, 8.48], "O45": [7.2, 5.64, 5.64], "O46": [0.42, 6.78, 6.59], "O47": [3.89, 7.79, 4.62], "O48": [4.35, 9.53, 10.66], "O49": [1.83, 1.82, 8.64], "O50": [10.95, 10.18, 3.94], "O51": [1.6, 7.66, 1.62], "O52": [2.91, 10.03, 2.82], "O53": [8.48, 4.42, 7.31], "O54": [7.82, 2.66, 5.45], "O55": [4.72, 5.53, 3.45], "O56": [4.66, 5.13, 5.95], "O57": [5.74, 7.42, 6.9], "O58": [7.32, 7.23, 9.29], "O59": [0.99, 1.46, 6.32], "O60": [2.79, 7.69, 7.61], "O61": [0.53, 0.34, 10.2], "O62": [7.14, 1.96, 10.75], "O63": [0.31, 8.46, 8.47], "O64": [6.81, 9.99, 0.74], "O65": [9.6, 6.25, 8.82], "O66": [7.54, 4.67, 2.09], "O67": [2.15, 6.25, 10.26], "O68": [5.98, 4.94, 8.21], "O69": [3.77, 3.03, 2.38], "O70": [11.19, 6.23, 2.79], "O71": [7.97, 4.44, 10.28], "O72": [5.27, 4.54, 0.44], "Zr73": [6.42, 3.89, 6.37], "Zr74": [3.07, 7.94, 0.08], "Zr75": [6.74, 1.24, 4.27], "Zr76": [5.82, 5.89, 1.76], "Zr77": [6.13, 8.51, 10.31], "Zr78": [9.62, 4.12, 9.04], "Zr79": [8.42, 3.24, 0.89], "Zr80": [3.2, 1.03, 2.34], "Zr81": [0.26, 2.06, 0.53], "Zr82": [7.96, 0.06, 10.62], "Zr83": [11.11, 0.8, 8.26], "Zr84": [11.08, 8.49, 2.81], "Zr85": [0.84, 6.49, 8.65], "Zr86": [8.92, 6.85, 10.73], "Zr87": [10.99, 9.47, 10.43], "Zr88": [6.07, 3.49, 9.68], "Zr89": [9.68, 0.8, 2.75], "Zr90": [4.27, 6.28, 7.85], "Zr91": [3.67, 3.69, 4.51], "Zr92": [6.09, 0.3, 7.6], "Zr93": [0.67, 5.75, 0.69], "Zr94": [7.34, 8.83, 2.36], "Zr95": [0.93, 0.61, 4.47], "Zr96": [1.55, 3.49, 7.53], "Zr97": [9.26, 9.5, 5.44], "Zr98": [7.84, 6.55, 7.5], "Zr99": [3.29, 3.73, 0.51], "Zr100": [2.96, 0.88, 6.88], "Zr101": [2.69, -0.08, 9.9], "Zr102": [9.7, 3.31, 5.79], "Zr103": [1.42, 8.63, 6.53], "Zr104": [5.75, 6.85, 4.9], "Zr105": [2.85, 6.77, 3.14], "Zr106": [4.32, 9.78, 4.24], "Zr107": [0.25, 5.83, 4.84], "La108": [9.01, 5.92, 2.86]}}, "gap_in_hse06_ev": 5.26, "gap_in_r2scan_ev": 4.09, "levels": [{"charges": "0/−1", "above_valence_edge_in_hse06_ev": 0.91, "below_conduction_edge_in_hse06_ev": 4.35, "above_valence_edge_in_r2scan_ev": 0.21, "notes_on_hse06": ["Here the spin changes on the atoms beside the La, and hardly on the La itself."]}], "vertical_levels": [{"from_charge": "0", "to_charge": "−1", "above_valence_edge_in_hse06_ev": 2.61, "below_conduction_edge_in_hse06_ev": 2.65}], "states_in_hse06": [{"charge": "0", "unpaired_electrons": 1, "carriers": "on or beside the defect", "lowest_of_the_charges_tried_at_fermi_levels": "below 0.91 eV", "formation_energy_in_r2scan_ev": 2.79, "bonds_of_the_added_La": "O at 2.22, O at 2.31, O at 2.38, O at 2.45, O at 2.48, O at 2.48, O at 2.90, O at 3.04, O at 3.06 Å", "atoms_with_most_spin": [{"atom": "O43", "spin": 0.57, "from_the_added_atom_angstrom": 3.0, "bonds": "Zr at 2.17, Zr at 2.25, Zr at 2.28, La at 3.04 Å"}, {"atom": "O17", "spin": 0.38, "from_the_added_atom_angstrom": 4.5, "bonds": "Zr at 2.23, Zr at 2.29, Zr at 2.29, Zr at 2.43 Å"}], "other_minima": [{"uncorrected_energy_over_this_in_hse06_ev": 0.15, "unpaired_electrons": 1, "carriers": "some trapped elsewhere in the film"}, {"uncorrected_energy_over_this_in_hse06_ev": 0.17, "unpaired_electrons": 1}, {"uncorrected_energy_over_this_in_hse06_ev": 0.46, "unpaired_electrons": 1}], "unpaired_electrons_tried_in_either_method": [1], "starts": {"HSE06": 4, "r²SCAN": 9}, "largest_force_ev_per_angstrom": 0.032, "relaxed_positions_of_atoms_that_moved_over_0.15_angstrom": {"O3": [2.64, 1.84, 4.15], "O11": [0.62, 1.14, 2.34], "O18": [2.58, 5.33, 7.93], "O23": [0.45, 4.08, 6.22], "O27": [6.92, 6.85, 3.11], "O30": [9.91, 4.9, 4.82], "O32": [9.74, 5.5, 0.6], "O33": [9.9, 3.03, 2.04], "O34": [9.14, 7.91, 2.11], "O40": [8.58, 8.14, 6.5], "O43": [10.26, 7.78, 4.63], "O46": [0.59, 6.75, 6.68], "O47": [3.85, 7.78, 4.46], "O52": [2.85, 10.21, 2.88], "O57": [5.87, 7.38, 6.81], "O60": [3.08, 7.85, 7.32], "O62": [7.01, 1.85, 10.69], "O66": [7.24, 4.5, 1.85], "O70": [11.35, 6.22, 2.8], "O71": [7.89, 4.29, 10.19], "O72": [5.12, 4.65, 0.21], "Zr79": [8.27, 3.13, 0.79], "Zr80": [3.36, 1.1, 2.36], "Zr85": [0.7, 6.44, 8.71], "Zr96": [1.74, 3.56, 7.64], "Zr97": [9.32, 9.64, 5.48], "Zr102": [9.82, 3.22, 5.91], "Zr107": [0.38, 5.76, 4.95], "La108": [8.95, 5.61, 2.95]}}, {"charge": "−1", "unpaired_electrons": 0, "lowest_of_the_charges_tried_at_fermi_levels": "above 0.91 eV", "formation_energy_in_r2scan_ev": 3.0, "correction_included_in_hse06_ev": -0.01, "bonds_of_the_added_La": "O at 2.22, O at 2.33, O at 2.36, O at 2.45, O at 2.47, O at 2.54, O at 2.76, O at 2.99, O at 3.01 Å", "unpaired_electrons_tried_in_either_method": [0], "starts": {"HSE06": 2, "r²SCAN": 9}, "largest_force_ev_per_angstrom": 0.018, "relaxed_positions_of_atoms_that_moved_over_0.15_angstrom": {"O3": [2.66, 1.84, 4.14], "O11": [0.64, 1.12, 2.31], "O18": [2.55, 5.34, 7.91], "O23": [0.46, 4.1, 6.21], "O27": [6.89, 6.87, 3.11], "O30": [9.9, 4.89, 4.83], "O32": [9.74, 5.48, 0.61], "O33": [9.91, 3.01, 2.03], "O52": [2.88, 10.21, 2.86], "O60": [3.07, 7.84, 7.29], "O62": [7.0, 1.86, 10.71], "O66": [7.23, 4.52, 1.85], "O71": [7.88, 4.28, 10.2], "O72": [5.11, 4.67, 0.21], "Zr76": [5.69, 5.88, 1.66], "Zr79": [8.26, 3.13, 0.82], "Zr80": [3.37, 1.11, 2.34], "Zr85": [0.65, 6.46, 8.71], "Zr96": [1.72, 3.57, 7.64], "Zr102": [9.86, 3.22, 5.91], "La108": [8.91, 5.66, 3.0]}}]}